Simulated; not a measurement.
{"formula": "MgZn2O3", "space_group": "Cc", "property": "elastic stiffness", "method": {"name": "r²SCAN, from the stresses under strains of about 1% with the atoms relaxed, at 0 K", "program": "dft", "known_error": "In our tests of r²SCAN on semiconductors and insulators without moments, the bulk modulus was typically 6% from the measured one (167 crystals), and the shear modulus 4%, mostly too high (57)."}, "notes": ["The constants are the independent ones, in Voigt's notation, with x along a and y in the plane of a and b.", "The first three moduli are a polycrystal's, as Hill's means of Reuss's and Voigt's bounds, and they give the sound speeds and the Debye temperature. The hydrostatic bulk modulus is a single crystal's, in the limit of zero pressure. The minimum conductivity is Cahill's estimate of what vibrations alone would carry in the same solid fully disordered, at high temperature, and isn't the crystal's.", "An elastically stable crystal can still have unstable vibrations.", "The remaining notes are on the crystal's structure and ground state.", "The gap of an oxide of Zn, Cd, In or tetravalent Sn in r²SCAN is often half the real one."], "caution": "Some of these results are doubtful; see the notes after them.", "structure": {"cell": {"a": 5.576, "b": 9.65, "c": 5.587, "beta": 109.62}, "sites": [["Mg", "4a", 0, 0.0844, 0], ["Zn", "4a", 0.0005, 0.2495, 0.5022], ["Zn", "4a", 0.0031, 0.4174, 0.0023], ["O", "4a", 0.3742, 0.0837, 0.1265], ["O", "4a", 0.377, 0.25, 0.6264], ["O", "4a", 0.3783, 0.4184, 0.1275]], "relaxed_in": "r²SCAN", "starting_structure": "a calculated one from the Alexandria database"}, "values": {"bulk_modulus_GPa": 141, "shear_modulus_GPa": 43.9, "young_modulus_GPa": 119, "poisson_ratio": 0.36, "elastically_stable": true, "elastic_constants_GPa": {"C11": 219, "C12": 110, "C13": 92.6, "C22": 220, "C23": 92.5, "C33": 239, "C44": 37.7, "C55": 38.2, "C66": 55.2, "C15": 23.9, "C25": -24.8, "C35": -0.8, "C46": -24.7}, "density_g_per_cm3": 4.76, "hydrostatic_bulk_modulus_GPa": 141, "bulk_modulus_bounds_GPa": [141, 141], "shear_modulus_bounds_GPa": [36.0, 51.8], "universal_anisotropy_index": 2.2, "bulk_over_shear_modulus": 3.21, "young_moduli_along_x_y_z_GPa": [121, 121, 187], "linear_compressibilities_along_x_y_z_per_TPa": [2.35, 2.41, 2.34], "longitudinal_sound_speed_km_per_s": 6.47, "transverse_sound_speed_km_per_s": 3.04, "mean_sound_speed_km_per_s": 3.42, "debye_temperature_K": 447, "minimum_lattice_thermal_conductivity_W_per_m_K": 1.3}, "ground_state": {"method": "r²SCAN", "program": "dft", "energy_above_hull_meV_per_atom": 47, "magnetic_order": "none"}, "notes_on_the_results": {"notes": ["The crystal is so anisotropic that its polycrystal's shear modulus, and what follows from that, is only a rough guide.", "The remaining notes are on the crystal's structure and ground state.", "Learned potentials relaxed some other structures of this formula and put them higher, and DFT didn't calculate them, so one may still be lower."]}, "run_times": {"this_property": ["r²SCAN relaxation in a fixed cell for the elastic constants, 8 runs (12 atoms, 135 k-points, 4 steps): 13 to 21 s each on 16 vCPUs (AMD EPYC), summing to 2.2 min."]}}